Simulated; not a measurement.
{"molecule": "WMe4", "what": "How tetramethyltungsten ionises, takes up an electron and breaks into ions, in the gas", "formula": "C4H12W", "ligands": {"Me": "methyl"}, "about": "Each species is calculated as one molecule in vacuum, in its lowest form found. Molecules are chosen to fill series, and some have never been made.", "series": ["The ions of MMe4, in the gas", "The ions of WX4, in the gas", "The ions of WMeₙ, in the gas", "Ions by the loss of Me from MMe4, in the gas", "Ions by the loss of X from WX4, in the gas", "Ions by the loss of Me from WMeₙ, in the gas"], "method": {"program": "PySCF 2.15.1, with density fitting. Our own code converges most of its orbitals, by direct minimisation, moves the atoms, and does some of its sums in a faster order.", "structures": "Relaxed in ωB97X-D3(BJ) and def2-TZVP (def2-SVP on C and H past 12 atoms), with core potentials beyond Kr, and with diffuse s and p functions for an anion. Differences of its forces gave the harmonic vibrations. Hirshfeld's charges and spins rest on spherical, spin-restricted Hartree–Fock atoms in their ground configurations, with fractional fillings.", "search": "A neutral's shapes, conformers and spins were searched with the learned potential OrbMol-v2, and then with DFT. Each ion was relaxed in its likely spins, first in def2-SVP, from the neutral's structure, from forms that the potential proposed and, with up to 8 atoms, from stretched and bent ones. It's the lowest form that any start reached, even if its bonds changed. Other isomers weren't searched for, and may lie lower.", "energies": "Differences of single points on those structures, with all electrons and scalar relativity (X2C), in x2c-TZVPPall with diffuse s, p and d functions (on H, x2c-TZVPall with a diffuse s). Each electronic state is the lowest found in ωB97X-D3(BJ), and the other methods start from it. Open shells are unrestricted, and so is a singlet where that was found to lower it. The main method is ωB97M-V, whose VV10 term is added after convergence, and B2GP-PLYP is a double hybrid. Each species has the spin that is lowest in ωB97M-V, unless all three other functionals put another lower. PBE0, and r²SCAN more so, tend to spread a hole or an extra electron too widely, which makes such ions too stable. An anion counts only if it holds its electron, in ωB97M-V and at its own structure, since the energy of one that doesn't depends on the basis.", "CCSD(T)": "On BHandHLYP's determinant of the same state, in x2c-QZVPPall with diffuse s to f functions (on H, x2c-TZVPPall with diffuse s and p). The empty orbitals are cut to the natural ones with fillings over about 10⁻⁴, and MP2 adds the rest. The valence is correlated, with the outer core of groups 1 to 12 and the filled d shell of groups 13 and 14. It isn't extrapolated to a complete basis.", "shared_terms": "Every method's value includes the same spin–orbit shift, from two-component X2C with Boettger's screening, in a split-valence basis, with 30% exact and 70% non-collinear Slater exchange, whose spin part is scaled where a transition metal's spin would otherwise change. In tests that scaling itself lowered a state by up to 0.14 eV (2% of an ionisation energy), and which states had it isn't recorded. The shift can also miss much of a degenerate level's lowering, which matters most in small radicals of heavy metals. Adiabatic values and thresholds are for 0 K, with the same unscaled zero-point energies. Vertical ones have none. An affinity is positive where the anion lies below the neutral.", "neutrals_whose_search_was_refined_in_PBE0-D3(BJ)_in_dft": ["WMe4", "CH3"]}, "checks_against_measurements": ["On 24 measured vertical ionisation energies of transition metals' compounds (d⁰ and d¹⁰ halides and oxides, metallocenes and two carbonyls), ωB97M-V is off by a mean of 0.22 eV (2.3%), which passes the limit of 5% that was set beforehand, as do its trends. It had no case like this one, so this counts as unchecked.", "On 23 measured adiabatic ionisation energies of transition metals' compounds (small oxides, carbonyls, Cp compounds and three monofluorides), ωB97M-V is off by a mean of 0.22 eV (2.9%), which passes the limit of 5% that was set beforehand, as do its trends. It had no case like this one, so this counts as unchecked.", "On 36 measured adiabatic electron affinities of transition metals' compounds (mostly oxides and carbonyls, with only two halides), ωB97M-V is off by a mean of 0.20 eV (9.8%), which passes the limit of 12% that was set beforehand, as do its trends. It had no case like this one, so this counts as unchecked.", "On 14 measured vertical detachment energies (two thirds of them of metal halides' closed-shell anions), ωB97M-V is off by a mean of 0.13 eV (2.7%), but that is too few to judge. It gave no value for 1 more. Its mean signed error is -2.0%, and its largest is 0.22 eV. Its differences between related molecules are 17% off, and 5 of the 5 that are clearly not zero have the right sign. The other methods' mean errors are PBE0-D3(BJ) 11.1% on 14, r²SCAN-D4 15.0% on 14, B2GP-PLYP-D3(BJ) 5.4% on 14, CCSD(T) 1.2% on 14.", "On 16 measured thresholds of dissociative ionisation (of halomethanes, three hydrides and three carbonyls), ωB97M-V is off by a mean of 0.25 eV (2.1%), which passes the limit of 3% that was set beforehand, as do its trends. It had no case like this one, so this counts as unchecked.", "Vertical affinities and the other thresholds have no check of their own."], "check_of_the_search": "120 of these molecules, of up to 25 atoms, were drawn at random and calculated again from other starts, with twice the search. Of 63 main-group ones, 59 kept their ionisation energies and adiabatic affinity within 0.05 eV (about 0.5% of an ionisation energy), and in 1 a value changed by over 0.2 eV or only one search found the ion. Of 57 with a transition metal, 54 kept their ionisation energies and adiabatic affinity within 0.05 eV (about 0.5% of an ionisation energy), and in none a value changed by over 0.2 eV or only one search found the ion.", "check_in_a_second_code": "Psi4 1.11 repeated ωB97M-V's single points for 56 small molecules drawn at random, from its own first guess and with no search for the electronic state. Of 99 adiabatic ionisation energies and affinities, 88 agree within 0.02 eV (about 0.2% of an ionisation energy, or 1% of an affinity), and 9 differ by over 0.1 eV. In 8 of those Psi4's total energies are the higher, as they would be if it stopped in a higher state. The median difference is 0.3 meV. ", "doubts": ["Some of these results are doubtful; see the notes after them."], "ionisation": {"vertical_ionisation_energy": {"eV": {"ωB97M-V": 6.89, "PBE0-D3(BJ)": 6.82, "r²SCAN-D4": 6.77, "B2GP-PLYP-D3(BJ)": 6.8, "CCSD(T)": 6.91}, "agreement": "They agree on its sign, and span 0.14 eV (2% of ωB97M-V's).", "of_which_eV": {"spin–orbit": 0.0}}, "adiabatic_ionisation_energy": {"eV": {"ωB97M-V": 6.6, "PBE0-D3(BJ)": 6.53, "r²SCAN-D4": 6.49, "B2GP-PLYP-D3(BJ)": 6.54, "CCSD(T)": 6.68}, "agreement": "They agree on its sign, and span 0.19 eV (3% of ωB97M-V's).", "of_which_eV": {"zero-point": -0.02, "spin–orbit": -0.02}}, "the_ion's_relaxation_from_the_neutral's_structure_in_ωB97M-V_eV": -0.25, "the_orbital_that_is_emptied_in_ωB97M-V": {"percent_on": {"W 5d": 86, "H 1s": 11}, "rms_radius_Å": 1.5, "without_that_electron_it_is_a": "doublet"}}, "attachment": {"adiabatic_electron_affinity": {"eV": {"ωB97M-V": 0.14, "PBE0-D3(BJ)": -0.04, "r²SCAN-D4": -0.06, "B2GP-PLYP-D3(BJ)": 0.13, "CCSD(T)": 0.31}, "agreement": "They disagree on its sign, and span 0.37 eV (264% of ωB97M-V's).", "of_which_eV": {"zero-point": 0.07, "spin–orbit": 0.05}}, "anion's_vertical_detachment_energy": {"eV": {"ωB97M-V": 0.75, "PBE0-D3(BJ)": 0.6, "r²SCAN-D4": 0.56, "B2GP-PLYP-D3(BJ)": 0.75, "CCSD(T)": 0.86}, "agreement": "They agree on its sign, and span 0.30 eV (40% of ωB97M-V's).", "of_which_eV": {"spin–orbit": 0.06}}, "the_extra_electron's_orbital_in_the_relaxed_anion_in_ωB97M-V": {"percent_on": {"W 5d": 79, "W 6s": 11, "H 1s": 7}, "rms_radius_Å": 1.7, "without_that_electron_it_is_a": "triplet"}, "notes": ["At the neutral's structure, WMe4⁻ isn't bound in these calculations, so no vertical affinity is given."]}, "breaking": {"a_threshold_is": "The least energy that an electron has to bring, for two parts at rest in their lowest forms. An ion can appear later than that, since no barrier or rate of breaking is calculated, and attachment happens only at the molecule's resonances, which aren't calculated either. A negative threshold means that the step gives out energy. To break a bond into neutrals or an ion pair, an electron usually has to excite the molecule first, which can take several eV more than the energy given. Only the breaks that are listed were calculated, and another, such as one within a ligand or the loss of H2 or HX, may need less.", "breaks": [{"parts": [{"species": "WMe3", "name": "trimethyltungsten", "spins": {"WMe3": "quartet", "WMe3⁺": "triplet", "WMe3⁻": "triplet"}, "in_ωB97M-V_eV": {"adiabatic ionisation energy": 6.92, "adiabatic electron affinity": 0.24}}, {"species": "CH3", "name": "methyl radical", "spins": {"CH3": "doublet", "CH3⁺": "singlet", "CH3⁻": "singlet"}, "in_ωB97M-V_eV": {"adiabatic ionisation energy": 9.74, "adiabatic electron affinity": 0.05}}], "thresholds": [{"bond dissociation energy at 0 K": "WMe4 → WMe3 + CH3", "eV": {"ωB97M-V": 3.0, "PBE0-D3(BJ)": 2.93, "r²SCAN-D4": 2.88, "B2GP-PLYP-D3(BJ)": 3.0, "CCSD(T)": 2.92}, "agreement": "They agree on its sign, and span 0.12 eV (4% of ωB97M-V's).", "of_which_eV": {"zero-point": -0.16, "spin–orbit": 0.0}}, {"dissociative ionisation": "e⁻ + WMe4 → WMe3⁺ + CH3 + 2 e⁻", "eV": {"ωB97M-V": 9.92, "PBE0-D3(BJ)": 9.82, "r²SCAN-D4": 9.71, "B2GP-PLYP-D3(BJ)": 9.86, "CCSD(T)": 9.92}, "agreement": "They agree on its sign, and span 0.21 eV (2% of ωB97M-V's).", "of_which_eV": {"zero-point": -0.18, "spin–orbit": -0.04}, "dissociation_energy_of_WMe4⁺_into_these_in_ωB97M-V_eV": 3.32}, {"dissociative ionisation": "e⁻ + WMe4 → WMe3 + CH3⁺ + 2 e⁻", "eV": {"ωB97M-V": 12.74, "PBE0-D3(BJ)": 12.92, "r²SCAN-D4": 13.03, "B2GP-PLYP-D3(BJ)": 12.78, "CCSD(T)": 12.73}, "agreement": "They agree on its sign, and span 0.30 eV (2% of ωB97M-V's).", "of_which_eV": {"zero-point": -0.12, "spin–orbit": 0.0}, "dissociation_energy_of_WMe4⁺_into_these_in_ωB97M-V_eV": 6.13}, {"dissociative attachment": "e⁻ + WMe4 → WMe3⁻ + CH3", "eV": {"ωB97M-V": 2.76, "PBE0-D3(BJ)": 2.73, "r²SCAN-D4": 2.65, "B2GP-PLYP-D3(BJ)": 2.84, "CCSD(T)": 2.49}, "agreement": "They agree on its sign, and span 0.35 eV (13% of ωB97M-V's).", "of_which_eV": {"zero-point": -0.22, "spin–orbit": -0.01}, "dissociation_energy_of_WMe4⁻_into_these_in_ωB97M-V_eV": 2.9}, {"dissociative attachment": "e⁻ + WMe4 → WMe3 + CH3⁻", "eV": {"ωB97M-V": 2.95, "PBE0-D3(BJ)": 3.0, "r²SCAN-D4": 3.01, "B2GP-PLYP-D3(BJ)": 3.05, "CCSD(T)": 2.87}, "agreement": "They agree on its sign, and span 0.18 eV (6% of ωB97M-V's).", "of_which_eV": {"zero-point": -0.19, "spin–orbit": 0.0}, "dissociation_energy_of_WMe4⁻_into_these_in_ωB97M-V_eV": 3.09}, {"ion pair": "e⁻ + WMe4 → WMe3⁺ + CH3⁻ + e⁻", "eV": {"ωB97M-V": 9.87, "PBE0-D3(BJ)": 9.89, "r²SCAN-D4": 9.84, "B2GP-PLYP-D3(BJ)": 9.91, "CCSD(T)": 9.87}, "agreement": "They agree on its sign, and span 0.07 eV (1% of ωB97M-V's).", "of_which_eV": {"zero-point": -0.21, "spin–orbit": -0.04}}]}], "notes": ["In ωB97M-V the lowest dissociative ionisation here is e⁻ + WMe4 → WMe3⁺ + CH3 + 2 e⁻, at 9.92 eV. It's the lowest in the other methods too.", "In ωB97M-V the lowest dissociative attachment here is e⁻ + WMe4 → WMe3⁻ + CH3, at 2.76 eV. It's the lowest in the other methods too."]}, "structures": [{"species": "WMe4", "spin": "triplet", "⟨S²⟩_in_ωB97M-V": 2.01, "spins_relaxed": ["singlet", "triplet"], "electronic_energies_of_other_low_spins_over_this_one_eV": {"singlet": {"ωB97M-V": 0.36, "PBE0-D3(BJ)": 0.4, "r²SCAN-D4": 0.45, "B2GP-PLYP-D3(BJ)": 0.38, "note": "This is a mixture of spins (⟨S²⟩ is 1.00 in ωB97M-V), so the pure singlet's gap may differ much. It's probably about twice as large."}}, "in_ωB97X-D3(BJ)": {"parts": [{"part": "W", "count": 1, "Hirshfeld_charge_e": 0.55, "Hirshfeld_spin": 1.67}, {"part": "Me", "count": 4, "distances_Å": {"W–C": 2.102}, "Hirshfeld_charge_e": -0.14, "Hirshfeld_spin": 0.08}], "angles_degrees": {"C–W–C": [109, 110]}, "zero_point_energy_eV": 3.799, "atoms_Å": "W 0.000 0.000 0.000; C -1.722 -1.201 0.113; H -1.619 -1.980 0.893; H -1.918 -1.714 -0.848; H -2.617 -0.598 0.359; C 0.321 0.943 1.851; H -0.539 1.581 2.132; H 1.221 1.587 1.825; H 0.464 0.201 2.661; C 1.661 -1.199 -0.470; H 1.826 -1.978 0.300; H 1.524 -1.713 -1.441; H 2.587 -0.596 -0.539; C -0.259 1.456 -1.494; H 0.631 2.108 -1.578; H -0.428 0.992 -2.485; H -1.130 2.105 -1.277"}}, {"species": "WMe4⁺", "spin": "doublet", "⟨S²⟩_in_ωB97M-V": 0.75, "spins_relaxed": ["doublet", "quartet"], "starts_relaxed": {"by the learned potential": 22, "by DFT": 3}, "in_ωB97X-D3(BJ)": {"parts": [{"part": "W", "count": 1, "Hirshfeld_charge_e": 0.78, "Hirshfeld_spin": 0.82}, {"part": "Me", "count": 4, "distances_Å": {"W–C": 2.042}, "Hirshfeld_charge_e": 0.05, "Hirshfeld_spin": 0.04}], "angles_degrees": {"C–W–C": [107, 111]}, "zero_point_energy_eV": 3.779, "atoms_Å": "W 0.000 0.000 0.000; C -1.659 -1.184 0.125; H -1.573 -1.988 0.876; H -1.700 -1.652 -0.882; H -2.595 -0.618 0.281; C 0.200 0.932 1.805; H -0.638 1.608 2.050; H 1.113 1.550 1.660; H 0.384 0.238 2.644; C 1.656 -1.116 -0.427; H 1.697 -1.827 0.426; H 1.566 -1.701 -1.359; H 2.593 -0.533 -0.435; C -0.198 1.368 -1.503; H 0.643 2.080 -1.567; H -0.386 0.914 -2.492; H -1.108 1.931 -1.201"}}, {"species": "WMe4⁻", "spin": "doublet", "⟨S²⟩_in_ωB97M-V": 0.76, "spins_relaxed": ["doublet", "quartet"], "electronic_energies_of_other_low_spins_over_this_one_eV": {"quartet": {"ωB97M-V": 0.3, "PBE0-D3(BJ)": 0.27, "r²SCAN-D4": 0.36, "B2GP-PLYP-D3(BJ)": 0.44}}, "starts_relaxed": {"by the learned potential": 36, "by DFT": 6}, "in_ωB97X-D3(BJ)": {"parts": [{"part": "W", "count": 1, "Hirshfeld_charge_e": 0.23, "Hirshfeld_spin": 0.82}, {"part": "Me", "count": 4, "distances_Å": {"W–C": 2.139}, "Hirshfeld_charge_e": -0.31, "Hirshfeld_spin": 0.04}], "angles_degrees": {"C–W–C": [96, 141]}, "zero_point_energy_eV": 3.727, "atoms_Å": "W 0.000 0.000 0.000; C -1.593 -1.353 -0.453; H -1.605 -2.323 0.080; H -1.322 -1.569 -1.522; H -2.623 -0.947 -0.456; C 0.778 1.192 1.597; H 0.159 2.039 1.948; H 1.660 1.631 1.055; H 1.174 0.662 2.484; C 1.552 -1.472 0.027; H 1.270 -1.985 0.986; H 1.537 -2.242 -0.769; H 2.593 -1.116 0.143; C -0.736 1.631 -1.171; H -0.090 2.526 -1.262; H -1.146 1.397 -2.172; H -1.605 1.917 -0.518"}}], "notes_on_the_results": {"doubts": ["The singlet of WMe3⁺ lies too close to its triplet to be sure of its spin.", "In ωB97M-V, WMe3⁻ is a mixture of spins (⟨S²⟩ is 2.25, against 2.00 for a pure triplet), and no energy is corrected for that."]}, "run_times": ["ωB97X-D3(BJ) relaxations of a neutral species, with its vibrations, and its single points in four functionals and with spin–orbit coupling, and its ions at that structure, its Hartree–Fock orbitals and its dipole in small fields, in PySCF, 2 runs (13 to 17 atoms): 572 to 832 s each on 8 vCPUs (AMD EPYC).", "CCSD(T) in a quadruple-zeta basis, in PySCF, 11 runs (13 to 17 atoms): 623 to 5,003 s each on 16 vCPUs (AMD EPYC, Intel Xeon).", "search over the ions' shapes, conformers and spins, with the learned potential OrbMol-v2, 3 runs (4 to 17 atoms): 24 to 91 s each on 4 vCPUs (AMD EPYC).", "ωB97X-D3(BJ) relaxations of a cation, with its vibrations, and its single points in four functionals and with spin–orbit coupling, in PySCF, 2 runs (13 to 17 atoms): 507 to 590 s each on 8 vCPUs (AMD EPYC).", "ωB97X-D3(BJ) relaxations of an anion, with its vibrations, and its single points in four functionals and with spin–orbit coupling, in PySCF, 2 runs (13 to 17 atoms): 1,032 to 1,581 s each on 8 vCPUs (AMD EPYC).", "search over shapes, conformers and spins, with the learned potential OrbMol-v2 (13 atoms): 19 s on 4 vCPUs (AMD EPYC).", "ωB97X-D3(BJ) relaxations of a neutral species, with its vibrations, and its single points in four functionals and with spin–orbit coupling, and its ions at that structure, its Hartree–Fock orbitals and its dipole in small fields, in PySCF (4 atoms): 35 s on 4 vCPUs (AMD EPYC).", "CCSD(T) in a quadruple-zeta basis, in PySCF, 3 runs (4 atoms): 9 to 14 s each on 4 vCPUs (AMD EPYC).", "ωB97X-D3(BJ) relaxations of a cation, with its vibrations, and its single points in four functionals and with spin–orbit coupling, in PySCF (4 atoms): 17 s on 4 vCPUs (AMD EPYC).", "ωB97X-D3(BJ) relaxations of an anion, with its vibrations, and its single points in four functionals and with spin–orbit coupling, in PySCF (4 atoms): 29 s on 4 vCPUs (AMD EPYC)."]}